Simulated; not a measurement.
{"formula": "RbNi2F6", "space_group": "Fd-3m", "property": "plasma frequency and Fermi velocity", "method": {"name": "r²SCAN+U (U = 2.4 eV on Ni)", "program": "The DFT code and BoltzTraP2 26.3.1", "known_error": "In our tests on 28 metals, its plasma frequencies missed the measured ones by 13% in the median and were mostly too high, most of all in the magnets Fe and FeSn, at 1.7 and 2.6 times the measured."}, "notes": ["BoltzTraP2 interpolated the bands from 125 irreducible k-points. The sums over the Fermi surface are at 300 K, without spin–orbit coupling. The plasma frequency is Drude's, unscreened. All electrons are taken to have one mean free path λ, which isn't calculated. Correlations that make electrons heavier are left out.", "These figures depend on the U, and this method can leave a real Mott insulator metallic.", "These are the figures of the magnetic order that is given, and can change much with that order.", "The remaining notes are on the crystal's structure and ground state.", "r²SCAN+U can choose the wrong magnetic order, or give one to a crystal that really has none."], "caution": "The crystal's structure or ground state is in some doubt; see the notes after the results.", "values": {"plasma_frequency_eV": 1.66, "rms_fermi_velocity_1e5_m_per_s": 2.96, "resistivity_times_mean_free_path_1e-16_ohm_m2": 58.7, "spin_polarisation_of_current_percent": 100}, "structure": {"origin_choice": 2, "cell": {"a": 10.067}, "sites": [["Rb", "8a", 0.125, 0.125, 0.125], ["Ni", "16d", 0.5, 0.5, 0.5], ["F", "48f", 0.4288, 0.125, 0.125]], "relaxed_in": "r²SCAN+U (U = 2.4 eV on Ni)", "starting_structure": "a calculated one from the Materials Project"}, "ground_state": {"method": "r²SCAN+U", "program": "dft", "energy_above_hull_meV_per_atom": 21, "magnetic_order": "ferromagnetic"}, "notes_on_the_results": {"notes": ["The mean plasma frequency is 1.66 eV for the majority spin and 0.00 eV for the minority spin, which add in squares. In these sums the two spins have 0.17 and 0.00 states per eV and atom. With one relaxation time, the current's spin polarisation is 100%, in favour of the majority spin.", "The remaining notes are on the crystal's structure and ground state.", "The crystal's relaxation began in space group Imma with 18 atoms in the primitive cell, and ended within 0.03 Å of the higher symmetry of space group Fd-3m.", "The gap depends on the magnetic order: on the k-points of the final runs in r²SCAN+U, an order with opposed spins at +19.8 meV per Ni has a gap of about 0.5 eV, where the given order has none.", "The crystal comes out as a metal with its U, which suits insulators: a U favours moments, and an order of charges or orbitals that would open a gap can be missed."]}, "run_times": {"this_property": ["r²SCAN+U single point with band energies, 3 runs (18 atoms, 7×7×7 k-mesh, spin-polarised): from 26 s (bands at 58 k-points) to 72 s (bands at 320 k-points) on 16 vCPUs (AMD EPYC), summing to 2.4 min.", "BoltzTraP2, band interpolation and Boltzmann transport, 2 runs (18 atoms, 5 bands): 3 s (58 irreducible k-points) and 3 s (125 irreducible k-points) on 4 vCPUs (Intel Xeon).", "Together these used 39 vCPU-minutes."]}}